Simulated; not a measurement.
{"title": "Infrared bands before and after a step. H* + H* → H₂(g), at neighbouring atoms of two dimers in one row (Si–H and Si–H) on Si₀.₂₅Ge₀.₇₅(001)-2×1", "sort": "recombinative desorption", "process": "epitaxy on Si₀.₂₅Ge₀.₇₅ from the vapour, or its doping, pretreatment or contamination", "equation": "H* + H* → H₂(g)", "surface": "Si₀.₂₅Ge₀.₇₅(001)-2×1: rows of dimers, eight to a cell. It is clean but for the reacting site. The site is neighbouring atoms of two dimers in one row (Si and Si), which each bear H. In the equation, * marks a group on the surface.", "series": [{"series": "recombinative desorption, as the crystal changes (reaction: H* + H* → H₂(g); face: (001)-2×1; cover of the other sites: none; site: neighbouring atoms of two dimers in one row)", "what_changes": "the crystal", "here": "Si₀.₂₅Ge₀.₇₅, at neighbouring atoms of two dimers in one row (Si–H and Si–H)"}, {"series": "recombinative desorption, as the site changes (reaction: H* + H* → H₂(g); crystal: Si₀.₂₅Ge₀.₇₅; face: (001)-2×1; cover of the other sites: none)", "what_changes": "the site", "here": "at neighbouring atoms of two dimers in one row (Si–H and Si–H)"}, {"series": "recombinative desorption, as the reaction changes (crystal: Si₀.₂₅Ge₀.₇₅; face: (001)-2×1; cover of the other sites: none; site: neighbouring atoms of two dimers in one row)", "what_changes": "the reaction", "here": "H* + H* → H₂(g), at neighbouring atoms of two dimers in one row (Si–H and Si–H)"}, {"series": "recombinative desorption, as the cover of the other sites changes (reaction: H* + H* → H₂(g); crystal: Si₀.₂₅Ge₀.₇₅; face: (001)-2×1; at neighbouring atoms of two dimers in one row (Si–H and Si–H))", "what_changes": "the cover of the other sites", "here": "none"}, {"series": "recombinative desorption, as the strain changes (reaction: H* + H* → H₂(g); crystal: Si₀.₂₅Ge₀.₇₅; face: (001)-2×1; cover of the other sites: none; at neighbouring atoms of two dimers in one row (Si–H and Si–H))", "what_changes": "the strain", "here": "none"}], "method": {"structures": "The slab has 7 atomic layers, and was built at the weighted mean of the r²SCAN+rVV10 lattice constants of Si and Ge. Its atoms are in one fixed random arrangement, apart from the site's, and other arrangements would give other values. Its lowest two layers are held, as is the underside's ending of H. The top's reconstruction and cover were chosen, and weren't tested against others. A learned potential (or in a few steps a rule) proposed the step's product, and r²SCAN+rVV10 in our DFT code relaxed it and the surface before the step. Lower forms may exist. The periodic cell is 15.84 by 15.84 Å at 90°, with about 10 Å of vacuum along z. For this record each method relaxed all but the 64 held atoms again, in that same cell, by our quasi-Newton optimiser on VASP's forces, to 0.015 eV/Å unless a doubt says otherwise.", "dft": "Plane-wave PAW DFT in VASP 6.6.1, with a cutoff of 520 eV, the single k-point (0.25, 0.25), Gaussian smearing of 0.02 eV, a dipole correction, and no spin unless a note says so. The slab's Ge has no semicore shells, but for some or all of the atoms that move. A value is r²SCAN+rVV10's unless it names another method.", "vibrations": "Each method's force constants are from central differences of its forces, at ±0.03 Å, or ±0.015 Å for an H on C, N, O, F or another H. Only the atoms whose positions are listed move: the added and the reacting groups, some other groups whose bond to H the step stretches, shortens or turns, and some of the atoms that hold them. The others are held in place, and atoms that a translation of the slab relates share their constants.", "bands": "A band gathers nearby modes with one assignment, and gives their summed intensity and their mean wavenumber, weighted by the intensities of r²SCAN+rVV10's modes. Another method's modes, and those with every moving H replaced by D, are matched by overlap, and left out where that is poor. Modes under 300 cm⁻¹ aren't given, nor the slab's own, nor most that are dark because like groups move out of phase. A band's coupling is the kinetic energy that the held neighbours would have as free masses, as a share of its own. It's stated from 4%, where the band is less sure, and the band is left out from 8%, or from 30% for a ligand's own motion. Some that are given still lie among the slab's own phonons, and would mix with them.", "assignments": "Our code makes the assignments, by each bond's share of the potential energy and the bends' kinetic energies. Shares are rough for bends, and for bonds in a ring or a bridge, so a name with a share under half is unsure too. “On” lists a group's bonded neighbours, and a dash says nothing of a bond's order. A force constant is the Cartesian one between the bond's two atoms, along the bond, and not a valence one.", "intensities": "An intensity is the usual double-harmonic one, per mole of cells, for only the named directions of the field. The normal one is from the slope of the whole cell's dipole, so it includes the slab's screening, and is that for a field in the vacuum. That slope is found from the forces in fields of ±0.1 V/Å. The in-plane one sums both directions, from PBEsol's Born charges by perturbation theory, with no dipole correction. These are rough on so few k-points, and what their sum misses zero by is taken off the slab's own heavy atoms. ", "anharmonicity": "“With anharmonicity” is an estimate for stretches of H, which takes each bond as a Morse oscillator whose exponent is from DFT's forces at ±0.06 Å, with one exponent for all of a carbon's H. It's rough for hydrogen-bonded groups."}, "known_errors": ["Against 31 measured bands of groups on semiconductors, r²SCAN+rVV10's wavenumbers (with anharmonicity for stretches of H, and otherwise harmonic) are a median 0.6% off, or 12 cm⁻¹, with 12 too high. 30 are within 6%, and the worst is 7% off. Of 23 differences of 20 cm⁻¹ or more between like bands, 23 have the right sign, and their median error is 30%. That passed our marks, which were a median of 2.5%, nine in ten within 6%, four signs in five, and differences to 50%.", "Intensities weren't checked on surfaces. In 21 measured bands of 8 small gases, r²SCAN+rVV10's are a median 18% off, and lie between 0.7 and 1.6 times the measured ones, which are themselves unsure by 10 to 20%.", "On 10 structures, letting one more shell of atoms move moved the bands above 1200 cm⁻¹ by a median of under 0.1% (at most 0.9%), and moved or split the lower ones by a median 0.7% (at most 7.4%). The former's intensities of over 10 km/mol changed by a median of under 1% (at most 87%).", "On 10 structures, a cutoff of 800 eV with finer grids (or on a metal a finer k-mesh and semicore shells) moved the bands above 1200 cm⁻¹ by a median 0.4% (at most 0.9%), and moved or split the lower ones by a median 0.2% (at most 2.1%). The former's intensities of over 10 km/mol changed by a median 3% (at most 25%).", "Wavenumbers are unscaled, and are for this one structure at rest, with its periodic images moving in phase. Overtones, Fermi resonances, line widths, temperature, other conformers and sites, and coupling to groups that are held are all left out."], "before_the_step": {"moving_atoms": "Si₂H₂", "modes_given": "6 of 12", "bands": [{"assignment": "Si–H stretch of SiH on two Ge and Si", "at": "Si15", "modes": 1, "harmonic_per_cm": {"r²SCAN+rVV10": 2163, "rev-vdW-DF2": 2081, "PBEsol": 2096}, "with_anharmonicity_per_cm": 2084, "harmonic_with_D_per_cm": 1556, "normal_intensity_km_per_mol": {"r²SCAN+rVV10": 16, "rev-vdW-DF2": 17, "PBEsol": 13}, "in_plane_intensity_km_per_mol": {"PBEsol": 8.4}, "bond_Å": {"r²SCAN+rVV10": 1.491, "rev-vdW-DF2": 1.505, "PBEsol": 1.506}, "force_constant_eV_per_Å2": 16.3}, {"assignment": "Si–H stretch of SiH on three Ge", "at": "Si11", "modes": 1, "harmonic_per_cm": {"r²SCAN+rVV10": 2140, "rev-vdW-DF2": 2050, "PBEsol": 2070}, "with_anharmonicity_per_cm": 2058, "harmonic_with_D_per_cm": 1539, "normal_intensity_km_per_mol": {"r²SCAN+rVV10": 16, "rev-vdW-DF2": 17, "PBEsol": 14}, "in_plane_intensity_km_per_mol": {"PBEsol": 28}, "bond_Å": {"r²SCAN+rVV10": 1.495, "rev-vdW-DF2": 1.51, "PBEsol": 1.511}, "force_constant_eV_per_Å2": 15.9}, {"assignment": "bend of SiH on two Ge and Si", "at": "Si15", "share_percent": 79, "mixed_with": "bend of SiH on three Ge (19%)", "modes": 1, "harmonic_per_cm": {"r²SCAN+rVV10": 614, "rev-vdW-DF2": 582, "PBEsol": 577}, "harmonic_with_D_per_cm": 451, "normal_intensity_km_per_mol": {"r²SCAN+rVV10": 0.0, "rev-vdW-DF2": 0.0, "PBEsol": 0.0}, "in_plane_intensity_km_per_mol": {"PBEsol": 1100}}, {"assignment": "bend of SiH on three Ge", "at": "Si11", "modes": 2, "harmonic_per_cm": {"r²SCAN+rVV10": 608, "rev-vdW-DF2": 572, "PBEsol": 573}, "range_per_cm": [606, 620], "harmonic_with_D_per_cm": 446, "normal_intensity_km_per_mol": {"r²SCAN+rVV10": 0.1, "rev-vdW-DF2": 0.2, "PBEsol": 0.1}, "in_plane_intensity_km_per_mol": {"PBEsol": 380}}, {"assignment": "bend of SiH on two Ge and Si", "at": "Si15", "modes": 1, "harmonic_per_cm": {"r²SCAN+rVV10": 571, "rev-vdW-DF2": 532, "PBEsol": 534}, "harmonic_with_D_per_cm": 422, "normal_intensity_km_per_mol": {"r²SCAN+rVV10": 0.0, "rev-vdW-DF2": 0.0, "PBEsol": 0.0}, "in_plane_intensity_km_per_mol": {"PBEsol": 73}}], "agreement": "rev-vdW-DF2's wavenumbers lie a mean 5.2% below r²SCAN+rVV10's, and it agrees on the order of 3 of 3 pairs of bands 20 to 200 cm⁻¹ apart. PBEsol's wavenumbers lie a mean 4.9% below r²SCAN+rVV10's, and it agrees on the order of 3 of 3 pairs of bands 20 to 200 cm⁻¹ apart.", "positions_Å": "Si11 8.73 7.96 14.07; Si15 8.65 11.96 13.90; H145 8.05 8.03 15.40; H146 8.31 12.01 15.35"}, "difference_spectrum": {"about": "r²SCAN+rVV10's harmonic spectrum of the moving groups alone, after the step less before, for a field along the normal, with Gaussian lines 20 cm⁻¹ wide at half height. These are its largest peaks above 950 cm⁻¹ that come from the bands given, each as the km/mol of one line of the same height. A band that only shifts makes a loss beside a gain, though one of the two can be too low or too weak to be listed. Gases aren't included. Nor are any groups that were held, whose intensities can change by as much or more, as an adsorbate screens or turns them.", "peaks": [{"per_cm": 2162, "loss": 17, "mostly": "Si–H stretch of SiH on two Ge and Si"}, {"per_cm": 2140, "loss": 17, "mostly": "Si–H stretch of SiH on three Ge"}]}, "notes": ["No bands were calculated after the step, where the reacting site has only bare atoms."], "run_times": ["r²SCAN+rVV10 relaxation in VASP, after a rough warm-up in PBEsol (146 atoms): 979 s on 32 vCPUs (AMD EPYC).", "r²SCAN+rVV10 force constants and dipole derivatives by finite differences in VASP, after a rough warm-up in PBEsol (146 atoms): 9,829 s on 32 vCPUs (AMD EPYC).", "r²SCAN+rVV10 forces in two fields along the normal in VASP, after a rough warm-up in PBEsol (146 atoms): 869 s on 32 vCPUs (AMD EPYC).", "rev-vdW-DF2 relaxation in VASP, after a rough warm-up in PBEsol (146 atoms): 1,969 s on 16 vCPUs (AMD EPYC).", "rev-vdW-DF2 force constants and dipole derivatives by finite differences in VASP, after a rough warm-up in PBEsol (146 atoms): 7,794 s on 16 vCPUs (AMD EPYC).", "rev-vdW-DF2 forces in two fields along the normal in VASP, after a rough warm-up in PBEsol (146 atoms): 1,307 s on 16 vCPUs (AMD EPYC).", "PBEsol relaxation in VASP, after a rough warm-up in PBEsol (146 atoms): 1,078 s on 16 vCPUs (AMD EPYC).", "PBEsol force constants and dipole derivatives by finite differences in VASP, after a rough warm-up in PBEsol (146 atoms): 4,634 s on 16 vCPUs (AMD EPYC).", "PBEsol Born charges by perturbation theory in VASP, after a rough warm-up in PBEsol (146 atoms): 2,384 s on 16 vCPUs (AMD EPYC).", "PBEsol forces in two fields along the normal in VASP, after a rough warm-up in PBEsol (146 atoms): 723 s on 16 vCPUs (AMD EPYC)."]}